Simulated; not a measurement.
{"formula": "CrTi3Sb2(PO4)6", "space_group": "P1", "property": "relaxed structure and formation energy", "method": {"name": "r²SCAN+U (U = 1 eV on Cr and 1.4 eV on Ti)", "program": "dft", "known_error": "On oxides and halides with a U in our tests, it missed measured formation enthalpies by 0.03 eV per atom and volumes by 1% on average. Its competing phases and elements may have used any of our builds. Put on one zero, their energies agreed within 0.13 meV per atom in nine of ten, but about one magnetic run in fifty ended in another state."}, "notes": ["DFT took every step of the relaxation. No distortion of lower symmetry was looked for, except any that an order of spins or orbitals brings, so the crystal may be unstable against one.", "The values with spin–orbit coupling rest on a further run, with no atom moved and the spins started along c. All the others leave it out.", "The hull is built from a list of measured and predicted phases of these elements, in the same method. Most of those were relaxed by a learned potential and then loosely by DFT, which in a few left the potential's cell as it was.", "The energies of the metals with a U, and of O₂, F₂ and Cl₂, each have a shift that is fitted to measured formation enthalpies.", "A label such as Ti1 counts that element's sites, in the structure's order.", "The formation energy is relative to Cr's fitted energy, Ti's fitted energy, rhombohedral Sb, black P (measured enthalpies usually start from red P or else from white P, which lies higher) and O₂'s fitted energy.", "In our tests on oxides, the gap in r²SCAN with a U missed measured ones by 0.5 eV on average, and was about as often too wide as too narrow.", "r²SCAN+U can choose the wrong magnetic order, or give one to a crystal that really has none.", "With a U, an order of the d orbitals can distort a crystal far more than it really does."], "caution": "Some of these results are doubtful; see the notes after them.", "values": {"formation_energy_eV_per_atom": -2.488, "energy_above_hull_meV_per_atom": 89, "band_gap_eV": 0.58, "gap_is_direct": true, "least_direct_gap_eV": 0.58, "density_g_per_cm3": 3.57, "volume_Å3_per_atom": 13.03, "magnetic_order": "ferrimagnetic", "kind_of_order_is_decided_in_this_method": false, "net_moment_μB_per_formula_unit": 2.0, "formation_energy_with_spin_orbit_eV_per_atom": -2.487, "band_gap_with_spin_orbit_eV": 0.52, "dimensions_of_bonding": 3, "is_polar": true, "nearest_neighbours_Å": {"P–O": 1.49, "Cr–O": 1.88, "Ti–O": 1.9, "Sb–O": 2.06}, "neighbours": {"Cr": "6 O (3 at 1.88 to 1.89 and 3 at 2.14 to 2.15 Å) [CrO₆ octahedron, uneven bonds, angles 71 to 100°]", "Ti1 and Ti2": "6 O at 1.90 to 2.05 Å [TiO₆ octahedron, angles 85 to 94°]", "Ti3": "6 O at 1.97 to 2.08 Å [TiO₆ octahedron, angles 82 to 97°]", "Sb1": "6 O (1 at 2.24 and 5 at 2.91 to 2.98 Å) [1 more O at 3.19 Å]", "Sb2": "5 O (3 at 2.06 to 2.08 and 2 at 2.94 to 2.97 Å) [distorted SbO₃ trigonal pyramid; 1 more O at 3.14 Å]", "P1, P2, P3, P4, P5 and P6": "4 O at 1.49 to 1.61 Å", "O1, O4, O9, O10, O13, O14, O15, O16, O17, O18, O19 and O22": "1 P at 1.49 to 1.55 Å and 1 Ti at 1.90 to 2.07 Å (P–O–Ti 135 to 156°)", "O2, O7, O8, O12 and O24": "1 P at 1.51 to 1.55 Å, 1 Ti at 1.90 to 2.08 Å (P–O–Ti 137 to 157°) and 1 Sb at 2.91 to 2.94 Å", "O3, O6 and O21": "1 P at 1.52 to 1.53 Å and 1 Cr at 1.88 to 1.89 Å (P–O–Cr 142 to 156°)", "O5, O20 and O23": "1 P at 1.60 to 1.61 Å, 1 Sb at 2.06 to 2.08 Å and 1 Cr at 2.14 to 2.15 Å", "O11": "1 P at 1.59 Å, 1 Ti at 2.05 Å and 1 Sb at 2.24 Å"}, "shortest_distances_of_other_pairs_Å": {"Cr–Sb": 3.04, "Sb–P": 3.2, "Ti–Sb": 3.38}, "lowest_mixture_of_other_formulas": [{"formula": "Ti2O(PO4)2", "space_group": "C2/m", "share_of_atoms": 0.361, "formation_energy_eV_per_atom": -2.893, "structure_is_by_analogy": true}, {"formula": "TiP2O7", "space_group": "P2_1/c", "share_of_atoms": 0.278, "formation_energy_eV_per_atom": -2.761, "structure_is_by_analogy": true}, {"formula": "CrPO4", "space_group": "Imma", "share_of_atoms": 0.167, "formation_energy_eV_per_atom": -2.47, "structure_is_from": "the Materials Project"}, {"formula": "SbPO4", "space_group": "P2_1/m", "share_of_atoms": 0.167, "formation_energy_eV_per_atom": -2.124, "structure_is_from": "the Materials Project"}, {"formula": "Sb", "share_of_atoms": 0.028}], "energy_above_that_mixture_meV_per_atom": 89, "lower_form_from_a_second_start": {"space_group": "P1", "cell": {"a": 8.66, "b": 8.656, "c": 8.918, "alpha": 61.33, "beta": 61.22, "gamma": 60.01}, "sites": [["Cr", "1a", -0.002, 0.0005, 0.0066], ["Ti", "1a", 0.2022, 0.2062, 0.3975], ["Ti", "1a", 0.4975, 0.5052, 0.4986], ["Ti", "1a", 0.7028, 0.7058, 0.897], ["Sb", "1a", 0.3622, 0.3695, 0.908], ["Sb", "1a", 0.8637, 0.8685, 0.408], ["P", "1a", 0.0981, 0.8113, 0.7153], ["P", "1a", 0.3002, 0.6056, 0.2135], ["P", "1a", 0.3806, 0.1017, 0.714], ["P", "1a", 0.601, 0.8923, 0.2087], ["P", "1a", 0.8046, 0.3828, 0.7186], ["P", "1a", 0.887, 0.3044, 0.2145], ["O", "1a", -0.0487, 0.3596, 0.5416], ["O", "1a", 0.072, 0.2605, 0.2312], ["O", "1a", 0.0696, 0.8309, 0.8886], ["O", "1a", 0.1585, -0.0415, 0.5443], ["O", "1a", 0.1122, 0.7878, 0.206], ["O", "1a", 0.2127, 0.0744, 0.8812], ["O", "1a", 0.2653, 0.448, 0.2186], ["O", "1a", 0.2697, 0.6151, 0.7116], ["O", "1a", 0.3168, 0.5708, 0.3911], ["O", "1a", 0.3502, 0.1628, 0.5373], ["O", "1a", 0.4067, 0.2726, 0.713], ["O", "1a", 0.4441, 0.0798, 0.2157], ["O", "1a", 0.4574, 0.6539, 0.0482], ["O", "1a", 0.5638, 0.9365, 0.7202], ["O", "1a", 0.5652, 0.7306, 0.3797], ["O", "1a", 0.6523, 0.8591, 0.0362], ["O", "1a", 0.6085, 0.4118, 0.7143], ["O", "1a", 0.7225, 0.3305, 0.386], ["O", "1a", 0.7755, 0.5629, 0.736], ["O", "1a", 0.782, 0.904, 0.2053], ["O", "1a", 0.8308, 0.2126, 0.8847], ["O", "1a", 0.861, 0.4589, 0.0427], ["O", "1a", 0.8978, 0.1168, 0.208], ["O", "1a", 0.9328, 0.7892, 0.7184]]}}, "structure": {"cell": {"a": 8.379, "b": 8.383, "c": 9.039, "alpha": 63.2, "beta": 62.79, "gamma": 60.21}, "sites": [["Cr", "1a", 0, 0, 0], ["Ti", "1a", 0.1912, 0.2062, 0.4179], ["Ti", "1a", 0.4975, 0.5049, 0.5132], ["Ti", "1a", 0.7019, 0.7073, 0.8959], ["Sb", "1a", 0.3286, 0.3284, 0.9493], ["Sb", "1a", 0.8668, 0.8754, 0.3952], ["P", "1a", 0.0997, 0.8159, 0.709], ["P", "1a", 0.3074, 0.5975, 0.2182], ["P", "1a", 0.3862, 0.1041, 0.7103], ["P", "1a", 0.5944, 0.8824, 0.2165], ["P", "1a", 0.8136, 0.3856, 0.7096], ["P", "1a", 0.8678, 0.3132, 0.2243], ["O", "1a", 0.0044, 0.3743, 0.5588], ["O", "1a", 0.0205, 0.3061, 0.278], ["O", "1a", 0.0668, 0.8262, 0.8856], ["O", "1a", 0.086, 0.0118, 0.5693], ["O", "1a", 0.0993, 0.7604, 0.2056], ["O", "1a", 0.2231, 0.0631, 0.8715], ["O", "1a", 0.2966, 0.4082, 0.2471], ["O", "1a", 0.3077, 0.6721, 0.6517], ["O", "1a", 0.3213, 0.602, 0.3796], ["O", "1a", 0.3695, 0.1178, 0.5428], ["O", "1a", 0.3734, 0.3071, 0.6936], ["O", "1a", 0.3961, 0.0331, 0.2701], ["O", "1a", 0.4526, 0.6522, 0.0518], ["O", "1a", 0.583, 0.959, 0.7254], ["O", "1a", 0.621, 0.6897, 0.3591], ["O", "1a", 0.6423, 0.8651, 0.0416], ["O", "1a", 0.6695, 0.3851, 0.6484], ["O", "1a", 0.6778, 0.3261, 0.372], ["O", "1a", 0.7365, 0.5764, 0.7434], ["O", "1a", 0.7513, 0.9477, 0.203], ["O", "1a", 0.8387, 0.2174, 0.8722], ["O", "1a", 0.8508, 0.4588, 0.0531], ["O", "1a", 0.9405, 0.1048, 0.2046], ["O", "1a", 0.9556, 0.7504, 0.7184]], "relaxed_in": "r²SCAN+U (U = 1 eV on Cr and 1.4 eV on Ti)", "before_relaxation": {"source": "a calculated one from the Alexandria database", "space_group": "R3", "cell": {"a": 8.568, "c": 23.009}, "sites": [["Cr", "3a", 0, 0, 0], ["Ti", "3a", 0, 0, 0.1969], ["Ti", "3a", 0, 0, 0.4952], ["Ti", "3a", 0, 0, 0.7019], ["Sb", "3a", 0, 0, 0.3491], ["Sb", "3a", 0, 0, 0.8655], ["P", "9b", 0.0004, 0.7146, 0.596], ["P", "9b", 0.0009, 0.2885, 0.0967], ["O", "9b", 0.0099, 0.1847, 0.7558], ["O", "9b", 0.0352, 0.2121, 0.0415], ["O", "9b", 0.0384, 0.8407, 0.2544], ["O", "9b", 0.0423, 0.8343, 0.5423], ["O", "9b", 0.1439, 0.6739, 0.3192], ["O", "9b", 0.1664, 0.4586, 0.8177], ["O", "9b", 0.1659, 0.6772, 0.5998], ["O", "9b", 0.1756, 0.4726, 0.108]]}}, "notes_on_the_results": {"notes": ["A second start reached a lower form with another magnetic state, so the kind of order isn't decided.", "The crystal's relaxation began in space group R3 with 36 atoms in the primitive cell, and didn't keep that symmetry.", "Through its 6 O, Cr shares a face with 1 Sb, and corners with 6 P. Through their 6 O, Ti1 and Ti2 each share a face with 1 Sb, and corners with 6 P. Through its 6 O, Ti3 shares an edge with 1 Sb, and corners with 6 P. Through its 6 O, Sb1 shares faces with 2 Ti, and corners with 6 P. Through its 5 O, Sb2 shares a face with 1 Cr, an edge with 1 Ti, and corners with 5 P. Through their 4 O, P1 to P4 and P6 each share corners with 1 Cr, 3 Ti and 2 Sb. Through its 4 O, P5 shares corners with 1 Cr, 3 Ti and 1 Sb.", "Started from a learned potential's guess instead, DFT relaxes the crystal into another form, with space group P1 and 13.38 Å³ per atom, which is 17 meV per atom lower, and which the energy above the hull doesn't count. That form is antiferromagnetic, with moments of up to 2.35 μB within atomic spheres.", "Neighbours in that form: Cr has 6 O at 1.89 to 2.09 Å [CrO₆ octahedron, uneven bonds, angles 74 to 99°]. Ti1, Ti2 and Ti3 have 6 O at 1.93 to 2.19 Å [TiO₆ octahedron, uneven bonds, angles 72 to 104°]. Sb1 and Sb2 have 6 O (3 at 2.07 to 2.08 and 3 at 2.80 to 2.93 Å) [distorted SbO₃ trigonal pyramid; more O from 3.43 Å]. P1, P2, P3, P4, P5 and P6 have 4 O at 1.50 to 1.61 Å. O1, O4, O9, O10, O13, O15, O16, O18 and O22 have 1 P at 1.50 to 1.53 Å and 1 Ti at 1.93 to 2.06 Å (P–O–Ti 142 to 158°). O2, O7, O12, O14, O19 and O24 have 1 P at 1.51 to 1.52 Å, 1 Ti at 2.01 to 2.09 Å (P–O–Ti 141 to 148°) and 1 Sb at 2.80 to 2.93 Å. O3, O6 and O21 have 1 P at 1.52 Å and 1 Cr at 1.89 to 1.90 Å (P–O–Cr 146 to 150°). O5, O20 and O23 have 1 P at 1.61 Å, 1 Cr at 2.06 to 2.09 Å and 1 Sb at 2.08 Å. O8, O11 and O17 have 1 P at 1.60 to 1.61 Å, 1 Sb at 2.07 to 2.08 Å and 1 Ti at 2.16 to 2.19 Å. The shortest Cr–Sb distance is 2.98 Å and Ti–Sb 3.04 Å.", "The other values and the later notes are of the crystal, and not of that form.", "No other structure of this formula was found to lie lower.", "Occupations of the d shells' natural orbitals, out of 1 for each spin, with U = 1 eV on Cr and 1.4 eV on Ti: Cr, majority 0.98, 0.97 × 2, 0.27, 0.26 and minority 0.21 × 2, 0.10, 0.09, 0.08; Ti1, majority 0.28, 0.27, 0.18, 0.17, 0.16 and minority 0.27 × 2, 0.16, 0.15 × 2; Ti2, majority 0.28, 0.27, 0.22, 0.18, 0.15 and minority 0.27, 0.26, 0.16, 0.14 × 2; Ti3, majority 0.96, 0.22, 0.17, 0.10 × 2 and minority 0.20, 0.17, 0.09 × 2, 0.06.", "The electrons with a U may settle in several states, and this is the lowest that a search found in this cell. The orbitals with a U have less symmetry than the starting structure, and the atoms were free to follow.", "Both edges of the gap belong to the majority spin. Its gap is called direct or indirect in the zone of the magnetic cell, which is twice as large as the crystal's primitive cell and folds its bands."]}, "run_times": {"relaxation_and_ground_state": ["The learned potential PET-OMat, first guess at the structure, which DFT may not use (36 atoms): 12 s on 4 vCPUs (Intel Xeon).", "r²SCAN+U single point, 2 runs (36 atoms, 25 k-points, spin-polarised): 48 to 58 s each on 16 vCPUs (AMD EPYC).", "r²SCAN+U search for the lowest filling of the orbitals, 3 runs (36 atoms, spin-polarised, light settings): from 6.9 min (8 k-points) to 26 min (9 k-points) on 4 vCPUs (AMD EPYC), summing to 53 min.", "r²SCAN+U search for the lowest filling of the orbitals, 3 runs (spin-polarised, light settings): from 81 s to 6.4 min (both of those: 72 atoms, 4 k-points) on 16 vCPUs (AMD EPYC), summing to 11 min.", "r²SCAN+U single point, 57 runs: from 24 s (36 atoms, 48 k-points, light settings) to 6.4 min (72 atoms, 60 k-points, spin-polarised) on 16 vCPUs (AMD EPYC), summing to 90 min.", "r²SCAN+U relaxation, 10 runs: from 2.1 min (36 atoms, 48 k-points, spin-polarised, 6 steps) to 16 min (36 atoms, 98 k-points, spin-polarised, 16 steps) on 16 vCPUs, summing to 50 min.", "r²SCAN+U single point with band energies, 3 runs (72 atoms, spin-polarised): from 1.8 min (18 k-points, bands at 17 k-points) to 7.4 min (40 k-points, bands at 111 k-points) on 16 vCPUs (AMD EPYC), summing to 14 min.", "r²SCAN+U+SOC single point with band energies (72 atoms, 18 k-points, bands at 17 k-points): 8.8 min on 16 vCPUs (AMD EPYC).", "Together these used 50 vCPU-hours."]}}